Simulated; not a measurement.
{"formula": "Bi2NiOsO8", "space_group": "P-1", "property": "band gap", "method": {"name": "HSE06, without phonons or spin–orbit coupling", "program": "dft", "known_error": "In our tests on 44 magnetic insulators of 3d metals, HSE06 missed the measured gap, mostly an edge of absorption, by 0.7 eV on average, and was usually too wide."}, "notes": ["Whether the gap is direct is judged in the zone of the magnetic cell, which is twice as large as the crystal's primitive cell and folds its bands.", "Spin–orbit coupling, which is left out, may narrow or close this gap.", "In our tests on 266 insulators with bismuth, it took 0.45 eV off the gap in the median, and up to 1.7.", "HSE06 can hold up moments and open a false gap in a compound that is really a metal, as many with one d electron or a mixed valence are.", "HSE06 with spin–orbit coupling isn't set up here for magnets.", "The remaining notes are on the crystal's structure and ground state.", "r²SCAN+U can choose the wrong magnetic order, or give one to a crystal that really has none."], "caution": "The crystal's structure or ground state is in some doubt; see the notes after the results.", "values": {"band_gap_eV": 0.19, "gap_type": "direct", "least_direct_gap_eV": 0.19, "band_gap_with_spin_orbit_eV": null, "sizes_of_the_largest_moments_within_atomic_spheres_μB": {"Ni": 1.59}}, "structure": {"cell": {"a": 5.57, "b": 5.747, "c": 6.019, "alpha": 75.52, "beta": 77.08, "gamma": 68.38}, "sites": [["Bi", "2i", 0.4219, 0.3508, 0.2797], ["Ni", "1a", 0, 0, 0], ["Os", "1b", 0, 0, 0.5], ["O", "2i", 0.1743, 0.1148, 0.2183], ["O", "2i", 0.1978, 0.0859, 0.6603], ["O", "2i", 0.2554, 0.6752, 0.5132], ["O", "2i", 0.2767, 0.6782, 0.0185]], "relaxed_in": "r²SCAN+U (U = 2.4 eV on Ni)", "starting_structure": "a calculated one from the Alexandria database"}, "ground_state": {"method": "r²SCAN+U", "program": "dft", "energy_above_hull_meV_per_atom": 55, "band_gap_eV": 0.0, "band_gap_with_spin_orbit_eV": 0.0, "magnetic_order": "antiferromagnetic"}, "notes_on_the_results": {"notes": ["The remaining notes are on the crystal's structure and ground state.", "The crystal comes out as a metal with its U, which suits insulators: a U favours moments, and an order of charges or orbitals that would open a gap can be missed."]}, "run_times": {"this_property": ["HSE06 single point with band energies, 4 runs (24 atoms, 60 k-points, spin-polarised): from 2.0 min (bands at 8 k-points) to 2.2 min (bands at 7 k-points) on 32 vCPUs (Intel Xeon), summing to 8.4 min.", "PBEsol+U single point, 2 runs (24 atoms, 12 k-points, spin-polarised): 19 to 23 s each on 4 vCPUs (Intel Xeon).", "PBEsol+U search for the lowest filling of the orbitals (24 atoms, 12 k-points, spin-polarised, light settings): 69 s on 4 vCPUs (Intel Xeon).", "Together these used 4.6 vCPU-hours."]}}